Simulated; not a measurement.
{"formula": "SrCuScSe2S", "space_group": "Cmcm", "property": "point defect", "of": {"defect": "Mg on Cu's site"}, "method": {"name": "r²SCAN supercell at one k-point, searched from several starting structures in PBEsol, corrected for its size, and set against HSE06's band edges", "program": "VASP 6.6.1, with our DFT code for the band edges and the permittivity, and pydefect 0.10.1 for the correction"}, "notes": ["Charges from +1 to −1 were calculated, in a supercell of 60 atoms whose images lie 9.9 Å apart. There, at one mean-value k-point, away from Γ, VASP relaxed ten defect structures with PBEsol, and then, with r²SCAN, the best at each charge that the defect held. A relaxation stops, often at its first step in the second functional, once it is predicted to gain under 4 meV more in the first or 8 meV in the second, and that gain is counted. One that runs out of steps may have up to 50 meV left. The size correction (after Kumagai and Oba) uses a static permittivity of 14 to 21 by axis.", "Only the nearest neighbours are listed, so longer bonds may be left out.", "The remaining notes are on the crystal's structure and ground state.", "r²SCAN puts Cu's and Ag's filled d levels too high, so such a compound's gap is typically 0.6 to 1.1 eV too narrow, and can close."], "caution": "Some of these results are doubtful; see the notes after them.", "values": {"host_band_gap_eV": 1.62, "stable_charges": [1, 0], "further_charges_may_be_stable": true, "transition_levels": [{"charges": "+1/0", "above_valence_band_eV": 1.59, "below_conduction_band_eV": 0.03, "kind": "shallow donor"}], "formation_energy_with_fermi_level_at_valence_band_top_eV": {"+1": -0.05, "0": 1.54}, "formation_energy_with_fermi_level_in_mid_gap_eV": 0.76, "growth_for_these_energies": {"favours_the_defect": "most", "chemical_potentials_from_elements_at_0_K_eV": {"Mg": -2.1, "Cu": 0.0}, "in_equilibrium_with": ["elemental Cu", "solid MgS from the Materials Project", "solid SrSe from the Materials Project", "solid MgSc₂S₄ from the Materials Project", "solid SrSc₂Se₄ (structure by analogy)"]}}, "structure": {"cell": {"a": 3.935, "b": 13.292, "c": 9.914}, "sites": [["Sr", "4c", 0, 0.2606, 0.25], ["Cu", "4c", 0, 0.5253, 0.25], ["Sc", "4a", 0, 0, 0], ["Se", "8f", 0, 0.3635, 0.5564], ["S", "4c", 0, 0.9319, 0.25]], "relaxed_in": "r²SCAN", "starting_structure": "a calculated one from the Open Quantum Materials Database"}, "ground_state": {"method": "r²SCAN", "program": "our DFT code", "energy_above_hull_meV_per_atom": 0, "magnetic_order": "none"}, "notes_on_the_results": {"notes": ["Aligned by the mean electrostatic potential, HSE06's valence-band top lies 0.49 eV below r²SCAN's, and its conduction-band bottom 0.15 eV above r²SCAN's, whose gap is 0.98 eV with the supercell's settings. Unless it is said below, a deep level stays put while those edges move, so its depth changes by that edge's shift.", "The level (+1/0) is shallow: no deeper state of its electron was found by a search that began in PBEsol, and a hydrogen-like model with a calculated band mass of 0.64 free-electron masses binds it by roughly 0.028 eV.", "At a charge of +1, it has 2 S at 2.38 Å and 2 Se at 2.48 Å, where Cu had 2 S at 2.33 Å and 2 Se at 2.42 Å.", "At a charge of −1 the extra electrons spread widely from each of the search's usual starting structures that settled in PBEsol, whose conduction band lies too low. So four distorted starting structures were relaxed again at a k-point where that band lies 0.35 eV higher. None gave a settled structure with those electrons localised in the gap. A DX centre isn't ruled out.", "With the Fermi level less than 0.05 eV above the valence-band top its energy is below zero, so it would form until it had pushed the Fermi level back."], "on_the_method": {"known_error": "Twenty donors' levels were 0.15 eV from measured ones on average, but the seven deeper than 0.1 eV were 0.4 off and the worst 1.4; formation energies were 0.5 eV off for Schottky and Frenkel pairs, nearly all in halides, and a like calculation of neutral oxygen vacancies was 0.8 eV off."}}, "run_times": {"this_property": ["Our DFT code, r²SCAN single point (12 atoms, 48 k-points): 14 s on 4 vCPUs (Intel Xeon).", "Our DFT code, HSE06 single point with band energies (12 atoms, 81 k-points, bands at 1 k-point): 94 s on 16 vCPUs (AMD EPYC).", "Our DFT code, r²SCAN single point with band energies (12 atoms, 96 k-points, bands at 4 k-points): 33 s on 4 vCPUs (Intel Xeon).", "Our DFT code, r²SCAN DFPT Γ-point phonons, permittivity and Born charges with their ground state (12 atoms, 96 k-points, further k-points of its own for the field's response): 53 s on 16 vCPUs (AMD EPYC).", "pydefect, finite-size charge corrections, 9 runs: 2 s each on 4 vCPUs (AMD EPYC), summing to 18 s.", "Its runs, timed or not, include those on the perfect crystal, and any on an element, but not those behind its hull of competing phases."]}}